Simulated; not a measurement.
{"material": "amorphous Si₇₀P₃₀ oxide", "family": "silicate glasses and oxynitrides", "design": {"base": "Si", "second": "P", "second_percent": 30, "third": null, "third_percent": 0, "fourth": null, "fourth_percent": 0, "nitrogen": 0}, "nominal_atomic_percent": {"O": 68.25, "P": 9.52, "Si": 22.22}, "method": "The learned potential PET-MAD-S 1.6 cooled 6 melts of about 104 atoms (starting temperature 3900 to 4500 K) at 85 to 99 K/ps, with its pressure corrected to DFT's, to 45% of their starting temperature, and then to 300 K in a few ps. r²SCAN+rVV10 then relaxed each glass's atoms and volume at 0 K. Springs kept the hot anions from pairing. So fast a quench leaves more disorder than a real glass has, and the composition may really crystallise or unmix. VASP then calculated the cells in r²SCAN+rVV10 at one k-point, without spin. A cell counts as relaxed if no force is over 0.15 eV/Å. A learned potential proposes how the ions follow a strain or a field, and directions in which it slides are pinned. That can leave one cell's modulus a fifth too high. The moduli are Voigt's averages, an upper bound. Neighbours are counted within 1.32 times the cation's usual distance to its three nearest anions, and their means are over the cations. The mean bond length averages each kind of bond's median. The formation energy is from the elements' crystals and molecules, whose runs had their own cutoff and k-meshes, with no correction. The electrons' responses are plain r²SCAN's. The spectrum is of independent electrons on a finer mesh, with the empty bands raised by HSE06's shift. Tauc's line is fitted where α is 30,000 to 200,000 per cm, and no gap is given where it ends well below the cells' lowest transitions. The index is at 633 nm, from ε∞ in a finite field, with that spectrum's dispersion.", "check_against_measurements": {"summary": "Against measurements on dense films and bulk glasses of oxides and oxynitrides, this method's mean error, and its root-mean-square error in a change, were: density 1% low and 5% (45 cases); Young's modulus 18% low and 21% (29 cases); index 1% high and 3% (34 cases); dielectric constant κ 3% low and 37% (76 cases); Tauc gap 13% low and 23% (31 cases, and 1 with no value). Over amorphous materials of all sorts, they were 1% high and 2% for 50 bond lengths, and 1% high and 13% for 53 coordination numbers. No formation energy or thermal conductivity was compared.", "properties": {"density": {"bar": "met", "least_change_taken_as_resolved": "12%"}, "Young's modulus": {"bar": "missed, with an error in a change of 21% (23% among films), against a bar of 11% and 64% for predicting no change", "least_change_taken_as_resolved": "26%"}, "refractive index": {"bar": "missed, with an error in a change of 4.1% among films, against a bar of 3.5% and 19% for predicting no change", "least_change_taken_as_resolved": "7%"}, "dielectric constant κ": {"bar": "missed, with an error in a change of 37% (45% among films), against a bar of 15% and 90% for predicting no change", "least_change_taken_as_resolved": "57%"}, "Tauc gap": {"bar": "missed, with an error in a change of 23%, against a bar of 9% and 39% for predicting no change", "least_change_taken_as_resolved": "26%"}, "mean bond length": {"bar": "missed, with an error in a change of 2.7% among films, against a bar of 2% and 22% for predicting no change", "least_change_taken_as_resolved": "4%"}, "mean coordination number": {"bar": "missed, with an error in a change of 13% (15% among films), against a bar of 10% and 69% for predicting no change", "least_change_taken_as_resolved": "17%"}}}, "density_g_per_cm3": {"mean": 2.387, "standard_error": 0.035, "cells": 6}, "youngs_modulus_gpa": {"mean": 65.573, "standard_error": 4.374, "cells": 5}, "refractive_index": {"mean": 1.502, "standard_error": 0.007, "cells": 4}, "static_dielectric_constant": {"mean": 4.365, "standard_error": 0.073, "cells": 4}, "tauc_gap_ev": {"mean": 7.806, "standard_error": 0.115, "cells": 4}, "mean_coordination": {"mean": 4.051, "standard_error": 0.013, "cells": 6}, "mean_bond_length_angstrom": {"mean": 1.601, "standard_error": 0.002, "cells": 6}, "formation_energy_ev_per_atom": {"mean": -2.72, "standard_error": 0.008, "cells": 6}, "reuss_lower_bound_on_youngs_modulus_gpa": 56.767, "neighbours": {"O": {"P": {"number": 0.568, "median_distance_angstrom": 1.558}, "Si": {"number": 1.314, "median_distance_angstrom": 1.619}}, "P": {"O": {"number": 4.017, "median_distance_angstrom": 1.558}}, "Si": {"O": {"number": 4.066, "median_distance_angstrom": 1.619}}}, "spectrum": {"note": "Near and below the gap it includes the defect states that so fast a quench leaves.", "photon_energy_ev": [6.8, 7.3, 7.8, 8.3, 8.8, 9.3, 9.8, 10.3, 10.8], "epsilon_2": [0.009, 0.023, 0.052, 0.1, 0.182, 0.368, 0.702, 1.158, 1.628]}, "notes_on_the_results": {"remarks": ["Cell 6 gave no elastic constants. They came out unstable, which this method's noise can cause.", "HSE06's highest filled and lowest empty levels at Γ, which may be a defect's, lie 6.31, 6.36, 6.27, 5.18 eV apart in the cells. It puts the six levels on each side of the gap 1.15 eV further apart, on average, than r²SCAN does.", "Tauc's line is fitted to the cells' mean r²SCAN spectrum of independent electrons, raised by that much, where α is 30,000 to 200,000 cm⁻¹. α first reaches 10,000 cm⁻¹ at 7.60 eV and 100,000 cm⁻¹ at 9.35 eV.", "The cells' own indices are 1.497, 1.506, 1.517, 1.487, and those cells' mean density is 2.412 g/cm³."]}, "run_times": ["melt and quench on the learned potential PET-MAD-S 1.6 (with VASP's single points, to correct its pressure), 6 runs (101 to 104 atoms): 3,618 to 8,738 s each on 4 vCPUs (AMD EPYC, Intel Xeon).", "r²SCAN+rVV10 relaxation in VASP, 6 runs (101 to 104 atoms): 290 to 965 s each on 16 vCPUs (AMD EPYC, Intel Xeon).", "r²SCAN response to a field in VASP, 4 runs (101 to 104 atoms): 1,064 to 1,726 s each on 16 vCPUs (AMD EPYC, Intel Xeon).", "r²SCAN response to a field in VASP (again, by damped steps, as the Born charges had missed their sum rule), 2 runs (101 to 104 atoms): 2,290 to 2,429 s each on 16 vCPUs (AMD EPYC).", "r²SCAN+rVV10 force constants in VASP, 4 runs (101 to 104 atoms): 451 to 688 s each on 16 vCPUs (AMD EPYC).", "r²SCAN+rVV10 elastic constants in VASP, 5 runs (101 to 104 atoms): 725 to 1,408 s each on 16 vCPUs (AMD EPYC, Intel Xeon).", "HSE06 levels in VASP, 4 runs (101 to 104 atoms): 146 to 244 s each on 16 vCPUs (AMD EPYC, Intel Xeon).", "r²SCAN optical spectrum in VASP, 4 runs (101 to 104 atoms): 413 to 1,390 s each on 16 vCPUs (AMD EPYC).", "r²SCAN+rVV10 elastic constants in VASP, with no result: 1,233 s on 16 vCPUs (AMD EPYC)."]}